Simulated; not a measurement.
{"formula": "Ag2GaSnTe4", "space_group": "Fmm2", "property": "orbital make-up of the electronic states", "method": {"name": "r²SCAN+rVV10, with Löwdin's projections of the states", "program": "our DFT code", "known_error": "In our tests on 61 crystals, our DFT code and VASP agreed within 0.05 eV on a centre and 1 point on a share nine times in ten, but another choice of orbitals often changes a share by 10 to 60% of itself, and typically moves a centre by 0.1 eV, or by 0.3 for an early metal's d and 0.7 for a metal's p."}, "notes": ["Our DFT code projects the states on free atoms' orbitals, made orthogonal by Löwdin's method, and our own script averages over energy, so counts and shares are approximate.", "A shell's centre is the mean energy of the middle 80% of its filled states, over all its element's atoms, and its marks are the means around their 10% and 90% points. Its count includes its share of the bonds, so a formally empty shell has one too.", "Energies are from the Fermi level, and states are counted down to −12 eV, or −17 for Ga 4s, Ga 4p, Sn 5s, Sn 5p, Te 5s and Te 5p. A shell may have gaps between its marks, so its centre is a mean and needn't be a level. Weight in a distant band can pull a mark far out, and the centre too.", "Densities of states are of both spins, and are converged to about 5%, except beside narrow peaks and in dips. Those at the Fermi level are averaged over about 0.1 eV, so beside a steep edge they take in its tail.", "The rest of the states lies in shells that aren't named, such as most elements' outer s, or in no orbital, as between the atoms. Most metals' empty p shells aren't projected on, so their neighbours' counts and shares take in part of that weight.", "These states are calculated without spin–orbit coupling, which would split Sn 5p and Te 5p."], "structure": {"cell": {"a": 8.766, "b": 9.459, "c": 12.51}, "sites": [["Ag", "8b", 0.25, 0.25, 0], ["Ga", "4a", 0, 0, 0.242], ["Sn", "4a", 0, 0, 0.7579], ["Te", "8c", 0, 0.2236, 0.3656], ["Te", "8d", 0.2395, 0, 0.1133]], "relaxed_in": "r²SCAN+rVV10", "starting_structure": "a calculated one from the Alexandria database"}, "values": {"filled_shells": {"Ag 4d": {"electrons_per_atom": 9.9, "centre_eV": -4.33, "lower_mark_eV": -5.0, "upper_mark_eV": -2.6}, "Ga 4s": {"electrons_per_atom": 1.2, "centre_eV": -7.63, "lower_mark_eV": -12.4, "upper_mark_eV": -4.2}, "Ga 4p": {"electrons_per_atom": 1.9, "centre_eV": null, "lower_mark_eV": null, "upper_mark_eV": -1.9}, "Sn 5s": {"electrons_per_atom": 1.7, "centre_eV": -7.2, "lower_mark_eV": -10.9, "upper_mark_eV": -1.6}, "Sn 5p": {"electrons_per_atom": 2.0, "centre_eV": null, "lower_mark_eV": null, "upper_mark_eV": -1.8}, "Te 5s": {"electrons_per_atom": 1.7, "centre_eV": -11.7, "lower_mark_eV": -12.4, "upper_mark_eV": -7.6}, "Te 5p": {"electrons_per_atom": 4.4, "centre_eV": -3.07, "lower_mark_eV": -5.8, "upper_mark_eV": -1.0}}, "states_at_the_fermi_level_per_eV_per_atom": 0.24, "mean_states_per_eV_per_atom_in_ranges_from_the_fermi_level": {"−1.5 to 0 eV": 0.44, "−0.3 to 0 eV": 0.24, "0 to 0.3 eV": 0.24, "0 to 1.5 eV": 0.2}, "shares_at_the_fermi_level_percent": {"Te 5p": 60, "Sn 5s": 17, "Sn 5p": 6, "Ga 4p": 5, "Ag 4d": 5, "Te 5s": 3, "Ga 4s": 1, "the rest": 3}, "states_at_the_fermi_level_per_eV_per_atom_of_its_element": {"Ag 4d": 0.043, "Ga 4s": 0.02, "Ga 4p": 0.091, "Sn 5s": 0.33, "Sn 5p": 0.12, "Te 5s": 0.015, "Te 5p": 0.28}}, "ground_state": {"method": "r²SCAN+rVV10", "program": "our DFT code", "energy_above_hull_meV_per_atom": 85, "magnetic_order": "none"}, "notes_on_the_results": {"notes": ["Part of Ga 4p lies far down, among the s bands, which pull its lower mark down to −11.8 eV, and can pull its centre too, which comes out at −5.35 eV, so neither is given as a value.", "Part of Sn 5p lies far down, among the s bands, which pull its lower mark down to −10.6 eV, and can pull its centre too, which comes out at −4.07 eV, so neither is given as a value.", "Within 1.5 eV of the Fermi level the density of states, per eV and atom and averaged over about 0.1 eV, is highest (0.74) at −1.45 eV. Within 1.5 eV of the Fermi level it is lowest (0.044) at +0.75 eV."]}, "run_times": {"this_property": ["Our DFT code, r²SCAN+rVV10 single point with density of states (8 atoms, 6×6×6 k-mesh, 12×12×12 k-mesh for the density of states): 71 s on 16 vCPUs (AMD EPYC)."]}}